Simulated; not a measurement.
{"formula": "Pd3AuSn", "space_group": "C2/c", "property": "electric field gradients and quadrupole couplings", "method": {"name": "r²SCAN", "program": "our DFT code", "known_error": "These runs use's own PAW data, which differ from the ground state's."}, "notes": ["The gradients are for atoms at rest. Vzz is the tensor's principal value of largest size. A coupling is the size of eQVzz/h, for the isotope's tabulated quadrupole moment Q (Stone, IAEA, INDC(NDS)-0833, 2021). A site's number counts its element's sites in the structure's order.", "Spin–orbit coupling is left out, which can move the gradients at and beside Au and Sn. In our tests it moved some heavy elements' by next to nothing, and Bi's in Bi₂Se₃ by over half."], "caution": "Some of these results are doubtful; see the notes after them.", "structure": {"cell": {"a": 4.759, "b": 14.889, "c": 4.774, "beta": 104.02}, "sites": [["Pd", "4e", 0, 0.0514, 0.25], ["Pd", "4e", 0, 0.2499, 0.25], ["Pd", "4e", 0, 0.448, 0.25], ["Au", "4e", 0, 0.853, 0.25], ["Sn", "4e", 0, 0.6434, 0.25]], "relaxed_in": "r²SCAN", "starting_structure": "a calculated one from the Alexandria database"}, "values": {"sites": {"Pd1": {"Vzz_1e21_V_per_m2": 4.46, "asymmetry": 0.12, "isotope": "105Pd", "quadrupole_coupling_size_MHz": 71.1, "highest_NQR_line_MHz": 21.3}, "Pd2": {"Vzz_1e21_V_per_m2": 4.15, "asymmetry": 0.77, "isotope": "105Pd", "quadrupole_coupling_size_MHz": 66.2, "highest_NQR_line_MHz": 18.2}, "Pd3": {"Vzz_1e21_V_per_m2": 3.26, "asymmetry": 0.99, "isotope": "105Pd", "quadrupole_coupling_size_MHz": 52.0, "highest_NQR_line_MHz": 13.8}, "Au": {"Vzz_1e21_V_per_m2": 7.86, "asymmetry": 0.84, "Vzz_axis": "towards a neighbouring Sn", "isotope": "197Au", "quadrupole_coupling_size_MHz": 104, "highest_NQR_line_MHz": 57.8}, "Sn": {"Vzz_1e21_V_per_m2": -5.5, "asymmetry": 0.98}}}, "ground_state": {"method": "r²SCAN", "program": "our DFT code", "energy_above_hull_meV_per_atom": 43, "magnetic_order": "none"}, "notes_on_the_results": {"notes": ["By Löwdin's projections in our DFT code, Au's d orbitals hold 9.71 electrons, and dxy + dx²−y² − (dxz + dyz)/2 − dz² is +0.04, with z along the axis of Vzz. These counts move charge from anions to cations, so they compare only between sites with like neighbours, and to about 0.03 electron. A positive imbalance makes Vzz more positive, but uneven p orbitals, which aren't counted, often outweigh it.", "The gradient at Pd1, Pd2 and Pd3 is what is left of large parts that cancel. In our repeats of gradients over 0.3 × 10²¹ V/m² that passed our other checks, our DFT code's and VASP's sizes differed by over a quarter at 3 of 36 sites of Pd.", "The gradient at Au is less sure than the known error says. Those of linear gold(I) were 11 to 38% too small, and those of square-planar gold(III) up to 1.9 mm/s off, most of all where the measured one is near zero.", "At Pd1, Pd2, Pd3 and Sn, a coarser mesh of k-points may change the gradient by up to a quarter, or by 0.04 × 10²¹ V/m² where it is small.", "Where the asymmetry is near 1, Vzz's sign and axis say little."]}, "run_times": {"this_property": ["Our DFT code, r²SCAN single point with electric field gradients (10 atoms, 2,673 k-points): 2.0 min on 16 vCPUs (Intel Xeon).", "Our DFT code, r²SCAN single point with electric field gradients on a coarser k-mesh as a check (10 atoms, 1,323 k-points): 42 s on 16 vCPUs (Intel Xeon).", "Our DFT code, r²SCAN single point (10 atoms, 675 k-points): 25 s on 16 vCPUs (AMD EPYC).", "Together these used 50 vCPU-minutes."]}}